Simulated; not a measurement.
{"formula": "NaLi2NpI6", "space_group": "R3", "property": "relaxed structure and formation energy", "method": {"name": "r²SCAN+rVV10", "program": "dft", "known_error": "On compounds of Pa to Cm in our tests, with or without rVV10, it missed over 50 measured formation enthalpies by 0.07 to 0.08 eV per atom and 147 volumes by 2.2% on average. Its competing phases and elements may have used any of our builds."}, "notes": ["A learned potential took the relaxation's first steps, and DFT finished it. No distortion of lower symmetry was looked for, except any that an order of spins or orbitals brings, so the crystal may be unstable against one.", "The values with spin–orbit coupling rest on a further run, with no atom moved and the spins started along c. All the others leave it out. With Pa to Cm we haven't tested the coupling's effect on the formation energy against measurement, and it can differ much between functionals and between programs.", "In our tests the cohesive energies of Th to Cm missed by up to 1 eV per atom.", "A label such as Li1 counts that element's sites, in the structure's order.", "The formation energy is relative to bcc Na, bcc Li, α-Np and solid I₂.", "Our list of phases has no other structure of this formula, so none was compared.", "A partly filled 5f shell has several states in r²SCAN, and a calculation can end in one that is up to 0.1 eV per atom above the lowest, with another gap and another ranking of the magnetic orders.", "The moments on neptunium are the spins alone, without the orbital moment, which opposes the spin and is usually as large or larger. The real moments on neptunium, and their order, may be quite different, or they may vanish.", "Neptunium has no stable isotope, so this crystal is radioactive.", "r²SCAN+rVV10 can choose the wrong magnetic order, or give one to a crystal that really has none."], "caution": "Some of these results are doubtful; see the notes after them.", "structure": {"cell": {"a": 7.604, "c": 21.213}, "sites": [["Na", "3a", 0, 0, 0], ["Li", "3a", 0, 0, 0.1878], ["Li", "3a", 0, 0, 0.6894], ["Np", "3a", 0, 0, 0.5059], ["I", "9b", 0.0201, 0.3375, 0.7646], ["I", "9b", 0.0312, 0.6952, 0.266]], "relaxed_in": "r²SCAN+rVV10", "before_relaxation": {"source": "a calculated one from the Alexandria database", "space_group": "R3", "cell": {"a": 7.712, "c": 21.511}, "sites": [["Na", "3a", 0, 0, 0], ["Li", "3a", 0, 0, 0.1886], ["Li", "3a", 0, 0, 0.6905], ["Np", "3a", 0, 0, 0.5075], ["I", "9b", 0.0173, 0.3396, 0.7668], ["I", "9b", 0.0386, 0.6982, 0.267]]}}, "values": {"formation_energy_eV_per_atom": -1.377, "energy_above_hull_meV_per_atom": 34, "cohesive_energy_eV_per_atom": 3.18, "band_gap_eV": 1.85, "gap_is_direct": false, "least_direct_gap_eV": 1.86, "density_g_per_cm3": 4.86, "volume_Å3_per_atom": 35.41, "magnetic_order": "ferromagnetic", "kind_of_order_is_decided_in_this_method": false, "net_moment_μB_per_formula_unit": 4.0, "formation_energy_with_spin_orbit_eV_per_atom": -1.34, "band_gap_with_spin_orbit_eV": 1.78, "dimensions_of_bonding": 3, "is_polar": true, "nearest_neighbours_Å": {"Li–I": 2.96, "Na–I": 3.11, "Np–I": 3.11}, "neighbours": {"Na": "6 I (3 at 3.11 and 3 at 3.21 Å) [NaI₆ octahedron, angles 83 to 101°]", "Li1": "6 I (3 at 2.96 and 3 at 3.10 Å) [LiI₆ octahedron, angles 86 to 92°]", "Li2": "6 I (3 at 2.96 and 3 at 3.08 Å) [LiI₆ octahedron, angles 86 to 94°]", "Np": "6 I (3 at 3.11 and 3 at 3.12 Å) [NpI₆ octahedron, angles 84 to 96°]", "I1": "2 Li at 2.96 and 3.10 Å, 1 Np at 3.11 Å and 1 Na at 3.21 Å", "I2": "2 Li at 2.96 and 3.08 Å, 1 Na at 3.11 Å and 1 Np at 3.12 Å"}, "shortest_distances_of_other_pairs_Å": {"Li–Np": 3.89, "Na–Li": 3.98}, "lowest_mixture_of_other_formulas": [{"formula": "LiI", "space_group": "Fm-3m", "share_of_atoms": 0.4, "formation_energy_eV_per_atom": -1.365, "structure_is_from": "the Materials Project"}, {"formula": "NpI3", "space_group": "Cmcm", "share_of_atoms": 0.4, "formation_energy_eV_per_atom": -1.425, "structure_is_from": "the Materials Project"}, {"formula": "NaI", "space_group": "Fm-3m", "share_of_atoms": 0.2, "formation_energy_eV_per_atom": -1.472, "structure_is_from": "the Materials Project"}], "energy_above_that_mixture_meV_per_atom": 34}, "notes_on_the_results": {"notes": ["The hull is built from a list of measured and predicted phases of these elements, in the same method. Most of those were relaxed by a learned potential and then loosely by DFT, which in a few left the potential's cell as it was. Where a further search of such a phase's structure and magnetic order ended lower and lowers the hull, that result counts.", "Through its 6 I, Na shares a face with 1 Li, edges with 3 Li, and corners with 3 Li and 6 Np. Through its 6 I, Li1 shares a face with 1 Na, edges with 3 Np, and corners with 3 Na and 6 Li (Li–I–Li 136 to 139°). Through its 6 I, Li2 shares a face with 1 Np, edges with 3 Na, and corners with 6 Li (Li–I–Li 136 to 139°) and 3 Np. Through its 6 I, Np shares a face with 1 Li, edges with 3 Li, and corners with 6 Na and 3 Li.", "The magnetic order is undecided, since the lowest states are too close to rank with confidence. The spins lie 7.6 Å or more apart and hardly couple, so they would be paramagnetic at all but the lowest temperatures.", "The gap depends on the order: in r²SCAN+rVV10 and on the same k-points, another state, with opposed spins and no net moment, has a gap that is 0.08 eV wider.", "The band gap is indirect, from Γ to a point near k = (0.29, 0.05, 1.17). Both edges of the gap belong to the majority spin. The least direct gap within one spin lies at Γ. r²SCAN puts the filled 5f levels of neptunium too high and the empty ones too low, so the real gap may be much wider than r²SCAN's, as it was by 1.5 to 2 eV in our tests of three dioxides. Here k is in the reciprocal axes of the conventional cell."]}, "run_times": {"relaxation_and_ground_state": ["The learned potential PET-OMat, first guess at the structure, which DFT may not use (10 atoms): 12 s on 4 vCPUs (AMD EPYC).", "r²SCAN+rVV10 single point, 3 runs (10 atoms, spin-polarised): from 58 s (3×3×3 k-mesh, light settings) to 3.5 min (3×3×3 k-mesh) on 4 vCPUs (Intel Xeon), summing to 5.5 min.", "r²SCAN+rVV10 single point, 3 runs (20 atoms, 16 k-points, spin-polarised, light settings): 33 to 44 s each on 16 vCPUs (Intel Xeon), summing to 2.0 min.", "r²SCAN+rVV10 relaxation, 4 runs (spin-polarised): from 2.4 min (10 atoms, 128 k-points, 2 steps) to 5.5 min (20 atoms, 64 k-points, 2 steps) on 16 vCPUs (Intel Xeon), summing to 15 min.", "r²SCAN+rVV10 single point with band energies, 2 runs (10 atoms, 128 k-points, spin-polarised): 2.1 min (bands at 51 k-points) and 3.0 min (bands at 18 k-points) on 16 vCPUs (Intel Xeon).", "r²SCAN+rVV10 single point with band energies (10 atoms, 25 k-points, bands at 11 k-points, spin-polarised): 4.4 min on 4 vCPUs (Intel Xeon).", "r²SCAN+rVV10+SOC single point with band energies (10 atoms, 25 k-points, bands at 11 k-points): 2.8 min on 16 vCPUs (Intel Xeon).", "Together these used 7.2 vCPU-hours."]}}